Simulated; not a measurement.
{"formula": "C2H14CuF8N2O4V2", "space_group": "P-1", "property": "magnetic ground state among collinear orders", "method": {"name": "r²SCAN+U+rVV10 (U = 1 eV on V)", "program": "dft", "known_error": "On oxides and halides with a U in our tests, it told rightly whether a magnet has a net moment or is an antiferromagnet in 158 of 184, missed measured ordered moments by 0.3 μB on average, and gave an order to 10 of 11 that really have none. Its competing phases and elements may have used one too. Put on one zero, their energies agreed within 0.13 meV per atom in nine of ten, but about one magnetic run in fifty ended in another state."}, "notes": ["The moments are spins alone, and a site's is that within a sphere whose radius is about 0.4 of its atom's shortest bond.", "A label such as O2 counts that element's sites, in the structure's order.", "r²SCAN binds monovalent Cu in oxides too weakly against divalent Cu and the metal, by about 0.1 eV for each Cu atom in our test against measurement. So it makes Cu₂O unstable against CuO and Cu, though the real one is stable."], "caution": "Some of these results are doubtful; see the notes after them.", "values": {"magnetic_order": "ferrimagnetic", "kind_of_order_is_decided_in_this_method": false, "net_moment_μB_per_formula_unit": 1.0, "magnetisation_T": 0.04, "site_moments_μB": {"Cu": -0.75, "V": 0.72, "O2": -0.12, "F1": -0.04}, "list_of_orders": [{"order": "spins opposed in none of the V–V pairs at 3.33 Å, all of the Cu–V pairs at 3.66 Å, all of the V–V pairs at 5.36 Å and none at 5.63 Å", "energy_meV_per_magnetic_atom": -6.3}, {"order": "the ground state's order (spins opposed in none of the V–V pairs at 3.33 Å, all of the Cu–V pairs at 3.66 Å, none of the V–V pairs at 5.36 Å and none at 5.63 Å)", "energy_meV_per_magnetic_atom": -6.1}, {"order": "spins opposed in none of the V–V pairs at 3.33 Å, all of the Cu–V pairs at 3.66 Å, all of the V–V pairs at 5.36 Å and all at 5.63 Å", "energy_meV_per_magnetic_atom": -6.0}, {"order": "spins opposed in all of the V–V pairs at 3.33 Å, all of the Cu–V pairs at 3.66 Å, none of the V–V pairs at 5.36 Å and none at 5.63 Å", "energy_meV_per_magnetic_atom": -5.6}, {"order": "parallel spins", "energy_meV_per_magnetic_atom": 0}]}, "structure": {"cell": {"a": 6.631, "b": 6.742, "c": 7.341, "alpha": 82.57, "beta": 67.08, "gamma": 72.39}, "sites": [["N", "2i", 0.0937, 0.4704, 0.2268], ["H", "2i", 0.0317, 0.4069, 0.7974], ["H", "2i", 0.1222, 0.6508, 0.5216], ["H", "2i", 0.1219, 0.3485, 0.1419], ["H", "2i", 0.1664, 0.2799, 0.4547], ["H", "2i", 0.2441, 0.5117, 0.1815], ["H", "2i", 0.2516, 0.8373, 0.6712], ["H", "2i", 0.3164, 0.6766, 0.8288], ["Cu", "1a", 0, 0, 0], ["V", "2i", 0.4491, 0.85, 0.2026], ["C", "2i", 0.0262, 0.407, 0.4384], ["O", "2i", 0.1878, 0.7825, 0.8082], ["O", "2i", 0.3592, 0.884, 0.4368], ["F", "2i", 0.1557, 0.8816, 0.1819], ["F", "2i", 0.2262, 0.2189, 0.8688], ["F", "2i", 0.4469, 0.1362, 0.1156], ["F", "2i", 0.492, 0.5603, 0.179]], "relaxed_in": "r²SCAN+U+rVV10 (U = 1 eV on V)", "starting_structure": "a measured one from the Crystallography Open Database"}, "ground_state": {"method": "r²SCAN+U+rVV10", "program": "dft", "energy_above_hull_meV_per_atom": 83}, "notes_on_the_results": {"notes": ["By their coarse meshes of k-points, the list's energies can be several meV off.", "The magnetic order is undecided, since the lowest states are too close to rank with confidence. One of them has opposed spins and no net moment, and the values are for another. Spins are parallel out to 3.33 Å, and opposed in all of the Cu–V pairs at 3.65 Å and in all at 3.77 Å.", "No state is clearly lower than this one, of those found from 18 collinear starts. The list's distances and energies, per Cu or V atom, are from rougher runs with fewer k-points, on the structure relaxed from parallel spins. With the two compared states relaxed and with the full k-points, this state lies 7.3 meV per Cu or V atom below parallel spins. The list leaves out further states, from −5.8 up.", "The electrons with a U may settle in several states, and this is the lowest that a search found in this cell.", "The crystal has moments on Cu, which has no U, and in our tests on such compounds the gap in r²SCAN+U+rVV10 was typically a third of HSE06's."]}}